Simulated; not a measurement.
{"formula": "K2Cu2ThS4", "space_group": "C2/m", "property": "Seebeck coefficient against doping and temperature", "of": {"carriers": "holes"}, "method": {"name": "Boltzmann equation at a constant relaxation time, on HSE06's bands with spin–orbit coupling, as our own script fitted them to its levels and r²SCAN's", "program": "The DFT code and BoltzTraP2 26.3.1", "known_error": "In our only tests with gaps over 1 eV in r²SCAN, on three oxides and TiCoSb, whose gaps reach 2.2 eV, it fell short of all 14 measured coefficients, typically by a third."}, "notes": ["BoltzTraP2 interpolated the bands from 309 k-points that symmetry leaves distinct, and misses further points near the edges by about 1 meV.", "Each mass is that of one parabolic band with as many holes and the same conductivity or Seebeck coefficient.", "While one sign of carrier conducts, the coefficient depends on how the relaxation time changes with energy, and not on its length. The second set of values has scattering in proportion to the density of states, which in doped crystals missed measurements by more, nearly always falling short, and sometimes had the wrong sign.", "The highest power factor is sought among the dopings of 10¹⁷ to 10²¹ per cm³ that give the coefficient the carriers' own sign, and leave the Fermi level within 0.5 eV of the gap.", "Doping only moves the Fermi level in the static crystal's bands, which is crude at 10²¹ per cm³. Phonon drag and polarons are left out, and whether the crystal can be so doped or so heated isn't calculated.", "The remaining notes are on the crystal's structure and ground state.", "r²SCAN puts Cu's and Ag's filled d levels too high, so such a compound's gap is typically 0.6 to 1.1 eV too narrow, and can close."], "caution": "Some of these results are doubtful; see the notes after them.", "structure": {"cell": {"a": 14.533, "b": 4.013, "c": 7.617, "beta": 110.18}, "sites": [["K", "4i", 0.1378, 0, 0.566], ["Cu", "4i", 0.3185, 0, 0.012], ["Th", "2a", 0, 0, 0], ["S", "4i", 0.2028, 0, 0.1728], ["S", "4i", 0.4767, 0, 0.2376]], "relaxed_in": "r²SCAN", "starting_structure": "a measured one from the Crystallography Open Database"}, "values": {"net_doping_per_cm3": [1e+18, 1e+19, 1e+20, 1e+21], "seebeck_coefficient_microvolt_per_K": {"300 K": [595, 397, 202, 41], "600 K": [658, 460, 262, 74], "900 K": [694, 495, 297, 105]}, "seebeck_coefficient_with_scattering_by_density_of_states_microvolt_per_K": {"300 K": [567, 370, 180, 37], "600 K": [638, 439, 243, 65], "900 K": [674, 475, 277, 84]}, "seebeck_coefficient_by_axis_microvolt_per_K": {"best conducting": {"300 K": [597, 399, 204, 46], "600 K": [662, 464, 267, 78], "900 K": [697, 499, 301, 108]}, "second": {"300 K": [586, 388, 190, -17], "600 K": [627, 429, 228, 19], "900 K": [657, 459, 260, 70]}, "third": {"300 K": [506, 307, 111, 65], "600 K": [614, 417, 232, 206], "900 K": [769, 573, 389, 276]}}, "conductivity_over_relaxation_time_1e18_per_ohm_m_s": {"300 K": [0.026, 0.26, 2.6, 19], "600 K": [0.023, 0.23, 2.2, 18], "900 K": [0.02, 0.2, 1.9, 16]}, "conductivity_over_relaxation_time_by_axis_1e18_per_ohm_m_s": {"best conducting": {"300 K": [0.068, 0.68, 6.6, 54], "600 K": [0.06, 0.6, 5.9, 49], "900 K": [0.053, 0.53, 5.2, 43]}, "second": {"300 K": [0.011, 0.11, 1.0, 4.6], "600 K": [0.0079, 0.079, 0.75, 3.7], "900 K": [0.0058, 0.058, 0.55, 3.2]}, "third": {"300 K": [0.00025, 0.0024, 0.017, 0.041], "600 K": [0.00012, 0.0011, 0.0099, 0.068], "900 K": [0.00011, 0.0011, 0.01, 0.12]}}, "undoped_seebeck_coefficient_microvolt_per_K": {"900 K": -204}, "undoped_seebeck_coefficient_with_scattering_by_density_of_states_microvolt_per_K": {"900 K": -536}, "undoped_seebeck_coefficient_by_axis_microvolt_per_K": {"best conducting": {"900 K": 89}, "second": {"900 K": -1158}, "third": {"900 K": 1052}}, "undoped_conductivity_over_relaxation_time_1e18_per_ohm_m_s": {"900 K": 5.4e-05}, "undoped_conductivity_over_relaxation_time_by_axis_1e18_per_ohm_m_s": {"best conducting": {"900 K": 0.00011}, "second": {"900 K": 4.2e-05}, "third": {"900 K": 5.9e-06}}, "undoped_carriers_of_each_sign_per_cm3": {"900 K": 1100000000000000.0}, "fermi_level_below_the_valence_band_top_eV": {"300 K": [-0.12, -0.06, 0.01, 0.15], "600 K": [-0.29, -0.17, -0.04, 0.15], "900 K": [-0.48, -0.3, -0.11, 0.13]}, "conductivity_mass_in_electron_masses": {"300 K": [1.1, 1.1, 1.1, 1.4], "600 K": [1.2, 1.2, 1.3, 1.6], "900 K": [1.4, 1.4, 1.5, 1.8]}, "seebeck_mass_in_electron_masses": {"300 K": [2.2, 2.2, 2.1, 1.4], "600 K": [1.8, 1.8, 1.7, 1.3], "900 K": [1.6, 1.6, 1.5, 1.3]}, "highest_power_factor_over_relaxation_time_1e10_W_per_m_K2_s": {"300 K": 11, "600 K": 18, "900 K": 23}, "doping_at_that_power_factor_per_cm3": {"300 K": 2e+20, "600 K": 3e+20, "900 K": 4e+20}, "seebeck_coefficient_at_that_power_factor_microvolt_per_K": {"300 K": 167, "600 K": 178, "900 K": 183}, "gap_of_these_bands_eV": 1.95}, "ground_state": {"method": "r²SCAN", "program": "dft", "energy_above_hull_meV_per_atom": 1, "magnetic_order": "none"}, "notes_on_the_results": {"notes": ["The bands are r²SCAN's, corrected by a fit to HSE06's own levels at 55 k-points. Near the edges the fit misses a point that is left out of it by about 2 meV, on average.", "The bands have a gap of 1.95 eV, against a gap of 1.28 eV in r²SCAN with spin–orbit coupling. HSE06 places f bands only roughly, so these results would be unreliable if the narrow f bands of Th lay near a band edge, which this calculation doesn't tell.", "Within 0.3 eV of their top, the valence bands have maxima at Γ (one valley).", "The undoped values hang on the gap, and the coefficient above all on the assumption that electrons and holes have the same relaxation time. At 900 K they hold only for a perfect crystal, since a real one's defects can outnumber so few carriers. At 900 K the coefficient can be tens of μV/K off, since the sums count no state over 18 kT from the Fermi level. At 300 and 600 K the gap is too wide for the sums to give them.", "The values without an axis are for grains of all orientations side by side. In so low a symmetry the axes are the conductivity's principal ones, which are found anew at each doping and temperature. It can conduct under 5% as well along the third as it does at best, so the coefficient there is of little use."]}, "run_times": {"this_property": ["r²SCAN+SOC single point with band energies, 5 runs (9 atoms, 48 k-points): from 9 s (bands at 7 k-points) to 54 s (bands at 122 k-points) on 16 vCPUs, summing to 2.0 min.", "Gaussian-process model of a hybrid's correction to the bands, 3 runs: 2 s each on 4 vCPUs (AMD EPYC), summing to 6 s.", "HSE06+SOC single point with band energies, 2 runs (9 atoms, 16 k-points, light settings): 66 s (bands at 28 k-points) and 1.8 min (bands at 20 k-points) on 16 vCPUs.", "BoltzTraP2, band interpolation and Boltzmann transport (9 atoms, 7 bands, 309 irreducible k-points): 6 s on 4 vCPUs (AMD EPYC).", "BoltzTraP2, band interpolation and search for valleys (9 atoms, 7 bands, 309 irreducible k-points): 4 s on 4 vCPUs (AMD EPYC).", "Together these used 79 vCPU-minutes."]}}